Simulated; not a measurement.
{"formula": "La2FeAl4Ge2", "space_group": "I4/mmm", "property": "magnetic moments under pressure", "method": {"name": "r²SCAN, from cells of slightly less and more volume with the shape and atoms relaxed, at 0 K", "program": "dft", "known_error": "In our tests of r²SCAN on three strongly magnetic metals, the net moment's fall with pressure was within 12% of the measured one in two of them, but three times too small in YFe₂, and in 29 crystals whose d ln m/d ln V was 1 or more, another meta-GGA found no magnetic order in half, and typically differed by a factor of two in the rest."}, "notes": ["The remaining notes are on the crystal's structure and ground state.", "r²SCAN puts the magnetic metals Cr, Fe and Co too low in energy beside many of their compounds, so one that has been made can seem unstable, most of all where that element is among its competing phases.", "r²SCAN can give a metal moments that are too large, or that the real one lacks, and can choose the wrong order."], "structure": {"cell": {"a": 4.253, "c": 20.381}, "sites": [["La", "4e", 0, 0, 0.1823], ["Fe", "2a", 0, 0, 0], ["Al", "8g", 0, 0.5, 0.0629], ["Ge", "4e", 0, 0, 0.3461]], "relaxed_in": "r²SCAN", "starting_structure": "a guess, made by putting other elements into a structure that a learned potential had relaxed, and scaling its cell"}, "values": {"log_moment_slope_with_log_volume": 0.83, "hydrostatic_bulk_modulus_GPa": 77.0}, "ground_state": {"method": "r²SCAN", "program": "dft", "energy_above_hull_meV_per_atom": 65, "magnetic_order": "ferrimagnetic"}, "notes_on_the_results": {"notes": ["With 2% less and more volume (steps of 0.02 in ln V), and the shape and atoms relaxed, in the same magnetic order, the pressure changes by +1.61 and −1.47 GPa, which is a bulk modulus of 77.0 GPa. Each 1% of volume changes a by 0.32% and c by 0.35%.", "The integral of the spin density's size, which is 0.29 μB per atom, changes by −1.70% when squeezed and by +1.62% when stretched, so d ln m/d ln V is 0.83. The net moment changes by +0.032 and −0.034 μB per formula unit."]}, "run_times": {"this_property": ["r²SCAN relaxation in a fixed cell, 6 runs (18 atoms, 280 k-points, spin-polarised): from 44 s (3 steps) to 68 s (4 steps) on 16 vCPUs, summing to 5.9 min."]}}